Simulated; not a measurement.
{"formula": "Cs2SnBr2Cl2", "space_group": "I4/mmm", "property": "refractive index and optical absorption", "method": {"name": "r²SCAN+rVV10 by independent particles, moved to HSE06's gap, without excitons, local fields, phonons or spin–orbit coupling", "program": "dft", "known_error": "In our tests on 54 crystals with direct gaps over 1.2 eV, it missed the refractive index measured below the gap by 3% on average, while Abbe numbers were about a quarter too high, and absorption near the edge was often only half the measured."}, "notes": ["The onsets share the error of HSE06's gap. In our tests on 31 oxides and halides of Zn, Cd, Ga, In, Ge, Sn or Sb, HSE06's gap was nearly always narrower than the measured one, by 0.55 eV on average.", "If this is a halide perovskite, its gap with the coupling is far too narrow: in our tests by 0.5 eV with germanium, and in static cubic cells by 1.1 to 2.1 with tin and 1.5 with lead.", "Coordinates of k are in the reciprocal axes of the conventional cell.", "The remaining notes are on the crystal's structure and ground state.", "The gap of a halide in r²SCAN+rVV10 is typically 25 to 35% too narrow, by our tests.", "With spin–orbit coupling a gap in r²SCAN+rVV10 is usually too narrow, so it needn't be nearer the real one than the gap without."], "caution": "Some of these results are doubtful; see the notes after them.", "values": {"refractive_index_at_long_wavelengths": 1.98, "electronic_permittivity": 3.92, "refractive_index_at_589_nm": 2.43, "refractive_index_at_589_nm_by_polarisation": {"across c": 2.62, "along c": 2.0}, "birefringence_at_long_wavelengths": 0.106, "birefringence_at_589_nm": 0.626, "abbe_number": null, "onset_of_direct_absorption_at_1_per_μm_eV": 2.0, "onset_above_band_gap_eV": 0.0, "onset_of_direct_absorption_at_10_per_μm_eV": 2.94, "direct_absorption_at_589_nm_per_μm": 7.9, "efficiency_of_an_ideal_solar_cell_0.5_μm_thick_by_direct_absorption_percent": 22.7}, "structure": {"cell": {"a": 5.502, "c": 17.894}, "sites": [["Cs", "4e", 0, 0, 0.3637], ["Sn", "2a", 0, 0, 0], ["Br", "4e", 0, 0, 0.165], ["Cl", "4c", 0, 0.5, 0]], "relaxed_in": "r²SCAN+rVV10", "starting_structure": "a calculated one, made by putting other elements into a structure from the Materials Project or the Crystallography Open Database and relaxing it with the learned potential PET-OMat"}, "ground_state": {"method": "r²SCAN+rVV10", "program": "dft", "energy_above_hull_meV_per_atom": 7, "magnetic_order": "none"}, "notes_on_the_results": {"notes": ["Every transition is moved up by 0.40 eV, which makes the least direct gap 2.00 eV, as in HSE06. That is also its band gap.", "The transition across r²SCAN+rVV10's least direct gap, at the zone-boundary point k = (0.5, 0.5, 0), is allowed: its Kane energy 2|p|²/m is 3.43 eV, as a mean over polarisations (5.1 across c and 0.00 along c). Another strong transition lies only 0.11 eV higher, and isn't counted.", "Some polarisation reaches 1 per μm at 2.00 eV, and at 3.03 eV all of them do, a spread of 1.03 eV. By axis, it is first reached at 2.00 eV across c and 3.03 eV along c.", "Up to 9 eV, the mean ε₂, smoothed by 0.1 eV, has 5 peaks, of which the lowest in energy and the most prominent are 1.8 at 2.3 eV, 2.5 at 3.7 eV, 2.6 at 5.4 eV and 3.6 at 6.1 eV.", "Light of 589 nm lies above the direct gap, so the index there is the real part of a complex one, which we haven't tested and which can change fast with the wavelength. The mean index doesn't rise from 656 nm to 486, where it is 2.24 and 2.05, so it has no Abbe number.", "Sunlight (AM1.5G) offers 14.6 mA/cm² above the band gap of 2.00 eV, of which a film 500 nm thick on a mirror, with no reflection at its front, absorbs 14.5. With only the radiative loss of a perfect absorber with that gap, a film's efficiency would be 22.7%.", "Spin–orbit coupling, which is left out, narrows the least direct gap by 0.18 eV, and may move the onsets by as much. The absorption at 589 nm could then be much stronger."]}, "run_times": {"this_property": ["HSE06 single point with band energies (7 atoms, 32 k-points, bands at 1 k-point): 10 s on 16 vCPUs (AMD EPYC).", "r²SCAN+rVV10 single point with independent-particle optics (7 atoms, 75 k-points, 76 bands, k·p interpolation between the k-points): 23 s on 4 vCPUs (AMD EPYC).", "r²SCAN+rVV10 single point with independent-particle optics (7 atoms, 75 k-points, 1 k-point for the optics, 16 empty bands): 14 s on 4 vCPUs (AMD EPYC).", "Together these used 5.1 vCPU-minutes."]}}